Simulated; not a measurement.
{"formula": "KHg2NpBr8", "space_group": "P-1", "property": "relaxed structure and formation energy", "method": {"name": "r²SCAN+rVV10", "program": "dft", "known_error": "On compounds of Pa to Cm in our tests, with or without rVV10, it missed over 50 measured formation enthalpies by 0.07 to 0.08 eV per atom and 147 volumes by 2.2% on average."}, "notes": ["The values with spin–orbit coupling rest on a further run, with no atom moved and the spins started along c. All the others leave it out. With Pa to Cm we haven't tested the coupling's effect on the formation energy against measurement, and it can differ much between functionals and between programs.", "The hull is built from a list of measured and predicted phases of these elements, in the same method. Most of those were relaxed by a learned potential and then loosely by DFT, which in a few left the potential's cell as it was.", "In our tests the cohesive energies of Th to Cm missed by up to 1 eV per atom.", "A label such as Br1 counts that element's sites, in the structure's order.", "Our list of phases has no other structure of this formula, so none was compared.", "A partly filled 5f shell has several states in r²SCAN, and a calculation can end in one that is up to 0.1 eV per atom above the lowest, with another gap and another ranking of the magnetic orders.", "The moments on neptunium are the spins alone, without the orbital moment, which opposes the spin and is usually as large or larger. The real moments on neptunium, and their order, may be quite different, or they may vanish.", "Neptunium has no stable isotope, so this crystal is radioactive.", "Its two gaps alone don't show whether spin–orbit coupling has inverted the bands.", "With spin–orbit coupling a gap in r²SCAN+rVV10 is usually too narrow, unless the bands are inverted, so it needn't be nearer the real one than the gap without.", "r²SCAN+rVV10 can choose the wrong magnetic order, or give one to a crystal that really has none."], "caution": "Some of these results are doubtful; see the notes after them.", "values": {"formation_energy_eV_per_atom": -1.186, "energy_above_hull_meV_per_atom": 79, "cohesive_energy_eV_per_atom": 2.78, "band_gap_eV": 0.83, "gap_is_direct": true, "least_direct_gap_eV": 0.83, "density_g_per_cm3": 5.32, "volume_Å3_per_atom": 34.26, "magnetic_order": "ferromagnetic", "kind_of_order_is_decided_in_this_method": false, "net_moment_μB_per_formula_unit": 4.0, "formation_energy_with_spin_orbit_eV_per_atom": -1.163, "band_gap_with_spin_orbit_eV": 0.56, "dimensions_of_bonding": 2, "is_polar": false, "nearest_neighbours_Å": {"Hg–Br": 2.51, "Np–Br": 2.87, "K–Br": 3.24}, "neighbours": {"K": "6 Br (2 at 3.24, 2 at 3.27 and 2 at 3.43 Å) [KBr₆ octahedron, angles 70 to 110°]", "Hg": "5 Br (2 at 2.51 to 2.56 and 3 at 2.91 to 3.15 Å, the nearest two 163° apart)", "Np": "6 Br (2 at 2.87, 2 at 2.92 and 2 at 2.93 Å) [NpBr₆ octahedron, angles 83 to 97°]", "Br1 and Br2": "1 Hg at 2.91 to 3.04 Å, 1 Np at 2.87 to 2.92 Å and 1 K at 3.27 to 3.43 Å", "Br3": "1 Hg at 2.56 Å and 1 Np at 2.93 Å", "Br4": "2 Hg at 2.51 and 3.15 Å and 1 K at 3.24 Å"}, "shortest_distances_of_other_pairs_Å": {"Hg–Np": 3.86}, "lowest_mixture_of_other_formulas": [{"formula": "HgBr2", "space_group": "Cmc2_1", "share_of_atoms": 0.5, "formation_energy_eV_per_atom": -0.542, "structure_is_from": "the Materials Project"}, {"formula": "K2NpBr5", "space_group": "Pnma", "share_of_atoms": 0.333, "formation_energy_eV_per_atom": -2.006, "structure_is_by_analogy": true}, {"formula": "NpBr3", "space_group": "P6_3/m", "share_of_atoms": 0.167, "formation_energy_eV_per_atom": -1.952, "structure_is_from": "the Materials Project"}], "energy_above_that_mixture_meV_per_atom": 79}, "structure": {"cell": {"a": 6.706, "b": 7.055, "c": 9.76, "alpha": 112.1, "beta": 91.21, "gamma": 104.34}, "sites": [["K", "1a", 0, 0, 0], ["Hg", "2i", 0.4763, 0.2327, 0.8012], ["Np", "1b", 0, 0, 0.5], ["Br", "2i", 0.0827, 0.7252, 0.2107], ["Br", "2i", 0.153, 0.8021, 0.6725], ["Br", "2i", 0.422, 0.2799, 0.557], ["Br", "2i", 0.4823, 0.2748, 0.0686]], "relaxed_in": "r²SCAN+rVV10", "before_relaxation": {"source": "a calculated one from the Alexandria database", "space_group": "P-1", "cell": {"a": 7.077, "b": 7.871, "c": 9.583, "alpha": 109.98, "beta": 91.2, "gamma": 98.04}, "sites": [["K", "1a", 0, 0, 0], ["Hg", "2i", 0.4484, 0.2673, 0.8013], ["Np", "1b", 0, 0, 0.5], ["Br", "2i", 0.1678, 0.7968, 0.2332], ["Br", "2i", 0.219, 0.8686, 0.6809], ["Br", "2i", 0.3198, 0.3003, 0.5555], ["Br", "2i", 0.4066, 0.2976, 0.0744]]}}, "notes_on_the_results": {"notes": ["DFT reaches this structure both by itself and after a learned potential has taken the relaxation's first steps. No distortion of lower symmetry was looked for, except any that an order of spins or orbitals brings, so the crystal may be unstable against one.", "The lowest orders that were compared lie within 1 meV per magnetic atom of each other, so in this method the crystal would order only below about 10 K, if at all, unless other pairs of spins couple more strongly.", "The crystal's relaxation moved far from the starting structure.", "Through its 5 Br, Hg shares edges with 1 Hg and 1 Np, and a corner with 1 Np. Through its 6 Br, Np shares edges with 2 Hg, and corners with 2 Hg. That count leaves out K.", "The strongest bonds, judged by their lengths, form layers, and the shortest contact between those is Hg–Br at 3.15 Å.", "The formation energy is relative to bcc K, solid Hg, α-Np and solid Br₂.", "The magnetic order is undecided, since the lowest states are too close to rank with confidence.", "The band gap is direct, at Γ. Both edges of the gap belong to the majority spin. r²SCAN puts the filled 5f levels of neptunium too high and the empty ones too low, so the real gap may be much wider than r²SCAN's, as it was by 1.5 to 2 eV in our tests of three dioxides."]}, "run_times": {"relaxation_and_ground_state": ["The learned potential PET-OMat, first guess at the structure, which DFT may not use (12 atoms): 9 s on 4 vCPUs (Intel Xeon).", "r²SCAN+rVV10 single point, 37 runs (spin-polarised): from 29 s (12 atoms, 48 k-points, light settings) to 8.7 min (24 atoms, 24 k-points, light settings) on 16 vCPUs, summing to 77 min.", "r²SCAN+rVV10 single point (24 atoms, 60 k-points, spin-polarised): 9.7 min on 32 vCPUs (Intel Xeon).", "r²SCAN+rVV10 relaxation, 10 runs (spin-polarised): from 3.6 min (12 atoms, 112 k-points, 2 steps) to 30 min (24 atoms, 36 k-points, 25 steps) on 16 vCPUs (Intel Xeon), summing to 2.2 h.", "r²SCAN+rVV10 relaxation, 3 runs (spin-polarised): from 9.7 min (24 atoms, 60 k-points, 2 steps) to 64 min (24 atoms, 36 k-points, 22 steps) on 32 vCPUs (Intel Xeon), summing to 89 min.", "r²SCAN+rVV10 relaxation, with its SCF unconverged, 2 runs (12 atoms, spin-polarised): 2.5 min (24 k-points) and 5.3 min (60 k-points) on 16 vCPUs (Intel Xeon).", "r²SCAN+rVV10 single point with band energies, 3 runs (12 atoms, spin-polarised): from 2.0 min (40 k-points, bands at 15 k-points) to 4.9 min (112 k-points, bands at 195 k-points) on 16 vCPUs (Intel Xeon), summing to 9.1 min.", "r²SCAN+rVV10+SOC single point with band energies, 2 runs (12 atoms, 40 k-points): 5.8 min (bands at 15 k-points) and 13 min (with a search for the band edges over many further k-points) on 16 vCPUs (Intel Xeon).", "Together these used 118 vCPU-hours."]}}